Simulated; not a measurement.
{"formula": "Ca5V3O12F", "space_group": "P6_3/m", "property": "phonon spectrum", "method": {"name": "harmonic phonons by finite displacements in r²SCAN", "program": "Our DFT code for the forces and phonopy 4.13 for the interpolation, with our own scripts for the force constants and sums", "known_error": "In our tests of r²SCAN, 11 of 136 crystals with a measured structure had an imaginary mode, and in 7 crystals whose lowest mode was at 20i to 73i cm⁻¹, VASP's lay within 9 cm⁻¹ of it."}, "notes": ["The force constants are from frozen waves at 4 distinct wavevectors, on a superlattice that is at least 13 Å across.", "The LO–TO splitting is from Born charges and ε∞ found by perturbation theory in our DFT code with r²SCAN.", "The zone's boundary is listed only where a wave doubles the cell.", "The dispersion's lines are in the reciprocal axes of the conventional cell, and run from Γ up to the wave that doubles the primitive cell. A point with * is interpolated, which is least sure for the lowest branches, and can make a real mode imaginary. At ζ = 0 the longitudinal modes have their shift for that direction. Only the lowest and the highest modes are listed, and … stands for the rest.", "A negative frequency is an imaginary one.", "The remaining notes are on the crystal's structure and ground state.", "In our tests on thirteen oxides of pentavalent V, the gap in r²SCAN was from 13% narrower than the measured one to 30% wider, and more often wider."], "caution": "Some of these results are doubtful; see the notes after them.", "structure": {"cell": {"a": 9.74, "c": 6.943}, "sites": [["Ca", "4f", "1/3", "2/3", 0.0018], ["Ca", "6h", 0.2437, 0.006, 0.25], ["V", "6h", 0.4002, 0.3711, 0.25], ["O", "6h", 0.1706, 0.6769, 0.25], ["O", "6h", 0.5281, 0.1329, 0.25], ["O", "12i", 0.0883, 0.3358, 0.5568], ["F", "2a", 0, 0, 0.25]], "relaxed_in": "r²SCAN", "starting_structure": "a calculated one from the Alexandria database"}, "values": {"has_imaginary_modes": true, "most_imaginary_frequency_cm-1": -22, "most_imaginary_at": "Γ", "highest_frequency_cm-1": 944, "optical_frequencies_at_gamma_cm-1": [-22, -22, 82, 82, 89, 94, 94, 98, 101, 101, 101, 113, 119, 119, 121, 121, 135, 135, 135, 140, 147, 153, 153, 164, 166, 166, 166, 172, 179, 179, 195, 198, 198, 198, 199, 199, 200, 200, 202, 202, 206, 207, 212, 212, 218, 218, 218, 231, 231, 239, 242, 242, 243, 247, 247, 247, 247, 264, 264, 270, 270, 280, 292, 292, 293, 293, 294, 296, 299, 349, 349, 353, 353, 357, 357, 357, 357, 357, 359, 359, 367, 367, 370, 392, 392, 397, 397, 403, 403, 410, 413, 414, 417, 419, 419, 439, 455, 457, 457, 807, 807, 817, 817, 817, 818, 826, 841, 841, 853, 853, 855, 855, 868, 868, 872, 885, 885, 886, 890, 896, 896, 897, 944], "frequencies_at_zone_boundary_cm-1": {"M": [29, 56, 57, 62, 64, 73, 85, 88, 89, 90, 93, 97, 105, 110, 111, 119, 120, 122, 124, 129, 134, 137, 141, 144, 145, 145, 150, 157, 159, 161, 173, 174, 179, 180, 182, 188, 189, 190, 196, 200, 203, 209, 210, 211, 212, 213, 219, 220, 224, 228, 232, 233, 234, 238, 240, 242, 249, 255, 257, 266, 270, 278, 285, 287, 289, 291, 295, 296, 296, 299, 300, 315, 342, 345, 349, 349, 351, 356, 356, 358, 361, 362, 367, 369, 371, 372, 392, 395, 398, 400, 402, 404, 407, 409, 413, 414, 416, 430, 442, 448, 462, 466, 807, 807, 813, 817, 830, 830, 834, 835, 838, 855, 858, 860, 862, 867, 867, 873, 885, 886, 889, 889, 893, 922, 931, 941], "L": [44, 44, 66, 66, 78, 78, 87, 87, 92, 92, 100, 100, 108, 108, 113, 113, 122, 122, 135, 135, 144, 144, 151, 151, 161, 161, 168, 168, 172, 172, 180, 180, 183, 183, 192, 192, 193, 193, 196, 196, 206, 206, 208, 208, 216, 216, 222, 222, 234, 234, 238, 238, 246, 246, 250, 250, 253, 253, 255, 255, 257, 257, 269, 269, 273, 273, 280, 280, 285, 285, 289, 289, 342, 342, 353, 353, 355, 355, 359, 359, 368, 368, 375, 375, 380, 380, 386, 386, 394, 394, 402, 402, 408, 408, 429, 429, 436, 436, 436, 436, 442, 442, 807, 807, 814, 814, 815, 815, 843, 843, 847, 847, 858, 858, 874, 874, 879, 879, 887, 887, 899, 899, 903, 903, 926, 926], "A": [68, 68, 68, 68, 78, 78, 86, 86, 86, 86, 108, 108, 109, 109, 109, 109, 125, 125, 125, 125, 143, 143, 148, 148, 151, 151, 151, 151, 164, 164, 185, 185, 185, 185, 198, 198, 202, 202, 202, 202, 206, 206, 213, 213, 213, 213, 220, 220, 234, 234, 234, 234, 234, 234, 253, 253, 253, 253, 254, 254, 267, 267, 267, 267, 280, 280, 280, 280, 280, 280, 281, 281, 354, 354, 354, 354, 356, 356, 364, 364, 364, 364, 378, 378, 378, 378, 382, 382, 396, 396, 396, 396, 399, 399, 433, 433, 434, 434, 434, 434, 448, 448, 809, 809, 809, 809, 818, 818, 838, 838, 838, 838, 876, 876, 876, 876, 876, 876, 891, 891, 891, 891, 910, 910, 921, 921]}, "dispersion_cm-1": {"(ζ, 0, 0)": {"ζ = 0": [-22, -22, 0, 0, 0, 82, 89, 89, 94, 94, 98, 101, 101, 101, 113, 119, 119, 121, 121, 135, 135, 135, 140, 147, "…", 890, 896, 897, 934, 944], "ζ = 1/4*": [-4, 29, 32, 41, 53, 82, 86, 87, 89, 89, 100, 101, 103, 109, 113, "…", 890, 894, 912, 934, 943], "ζ = 1/2": [29, 56, 57, 62, 64, 73, 85, 88, 89, 90, 93, 97, 105, 110, 111, "…", 889, 893, 922, 931, 941]}, "(ζ, ζ, 0)": {"ζ = 0": [-22, -22, 0, 0, 0, 82, 89, 89, 94, 94, 98, 101, 101, 101, 113, 119, 119, 121, 121, 135, 135, 135, 140, 147, "…", 890, 896, 897, 934, 944], "ζ = 1/3*": [35, 61, 67, 67, 67, 67, 78, 79, 79, 97, 98, 98, 107, 109, 116, 116, 126, 126, 132, 133, 133, 133, "…", 885, 887, 887, 890, 890, 924, 935, 935], "ζ = 1/2": [29, 56, 57, 62, 64, 73, 85, 88, 89, 90, 93, 97, 105, 110, 111, "…", 889, 893, 922, 931, 941]}, "(0, 0, ζ)": {"ζ = 0": [-22, -22, 0, 0, 0, 82, 82, 89, 94, 94, 100, 101, 101, 101, 113, 119, 119, 121, 121, 135, 135, 135, 140, 147, "…", 890, 896, 896, 897, 930, 944], "ζ = 1/4*": [32, 32, 56, 56, 78, 82, 82, 83, 85, 85, 93, 101, 101, 103, 115, 121, 121, 129, 129, 131, 131, 140, 143, "…", 896, 896, 896, 902, 926, 936], "ζ = 1/2": [68, 68, 68, 68, 78, 78, 86, 86, 86, 86, 108, 108, 109, 109, 109, 109, 125, 125, 125, 125, 143, 143, 148, 148, 151, 151, 151, 151, 164, 164, 185, 185, 185, 185, 198, 198, 202, 202, 202, 202, 207, 207, 213, 213, 213, 213, "…", 876, 876, 876, 876, 876, 876, 891, 891, 891, 891, 910, 910, 921, 921]}}, "density_of_states": {"bin_width_cm-1": 50, "percent_of_modes": [1, 8, 10, 13, 13, 12, 3, 13, 8, 1, 0, 0, 0, 0, 0, 0, 8, 9, 3], "percent_imaginary": "<0.1"}, "mean_frequency_cm-1": null, "zero_point_energy_meV_per_atom": null, "vibrational_entropy_J_per_K_mol_atoms": null, "isochoric_heat_capacity_J_per_K_mol_atoms": null}, "ground_state": {"method": "r²SCAN", "program": "our DFT code", "energy_above_hull_meV_per_atom": 0, "magnetic_order": "none"}, "notes_on_the_results": {"notes": ["There are imaginary modes at 1 of the 4 wavevectors that were calculated. The lowest calculated mode is 22i cm⁻¹ at Γ. It has 61% of its kinetic energy on O and 30% on Ca. O moves furthest. So the crystal would probably distort at 0 K, unless zero-point motion prevents it. Heat can make such a structure stable, which harmonic phonons can't show.", "The optical frequencies at Γ are without the shift of the longitudinal modes, which takes none above the highest.", "The sums over the modes don't count as values, since they need every mode to be real. With every imaginary mode taken as a real one of the same size, the sums over the zone give a mean frequency of 363 cm⁻¹, a zero-point energy of 67.4 meV per atom, and at 298 K an entropy of 21.3 and a heat capacity of 19.0 J/(K·mol of atoms). The lowest gap in the spectrum runs from 325 to 341 cm⁻¹."]}, "run_times": {"this_property": ["Our DFT code, r²SCAN single point, 108 runs: from 16 s (42 atoms, 48 k-points) to 2.7 min (84 atoms, 24 k-points) on 16 vCPUs, summing to 1.9 h.", "Our DFT code, r²SCAN DFPT permittivity and Born charges with their ground state (42 atoms, 36 k-points, further k-points of its own for the field's response): 40 s on 16 vCPUs (Intel Xeon).", "phonopy, phonon spectrum and thermal properties from given force constants (42 atoms): 12 s on 4 vCPUs (AMD EPYC).", "phonopy, phonon density of states from given force constants (42 atoms): 4 s on 4 vCPUs (AMD EPYC).", "phonopy, phonon dispersion from given force constants (42 atoms): 2 s on 4 vCPUs (AMD EPYC).", "Together these used 30 vCPU-hours."]}}